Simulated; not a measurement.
{"formula": "Rb2NaCrO4", "space_group": "P2_1", "property": "effective masses", "method": {"name": "r²SCAN+U without spin–orbit coupling or phonons, as the bare bands' conductivity masses, averaged over each edge's carriers at 300 K", "program": "The DFT code and BoltzTraP2 26.3.1"}, "notes": ["A carrier's mass is the harmonic mean over directions.", "The distance to the next band is the least at one k-point, among the states within 0.1 eV of the edge.", "A density-of-states mass is that of one band with both spins which would hold as many carriers.", "The moments are held in their order, which a real crystal may have lost at 300 K. Another order, even of nearly the same energy, can halve or double a heavy mass.", "Values are capped at 50 mₑ. A heavier mass is only rough, and the interpolation's noise can make it far too light.", "These masses can depend strongly on the U, and with the same U two codes differed by a quarter in one of our tests. Real carriers in such a crystal may hop as small polarons, which are left out.", "Coordinates of k are in the reciprocal axes of the conventional cell.", "The remaining notes are on the crystal's structure and ground state.", "r²SCAN+U can choose the wrong magnetic order, or give one to a crystal that really has none.", "With a U, an order of the d orbitals can distort a crystal far more than it really does."], "caution": "Some of these results are doubtful; see the notes after them.", "structure": {"cell": {"a": 5.912, "b": 5.983, "c": 7.895, "beta": 92.78}, "sites": [["Rb", "2a", 0.1292, 0, 0.1744], ["Rb", "2a", 0.3062, 0.5029, 0.5138], ["Na", "2a", 0.382, 0.5012, 0.0295], ["Cr", "2a", 0.1984, 0.0024, 0.7442], ["O", "2a", 0.07, 0.4974, 0.1865], ["O", "2a", 0.2002, 0.0109, 0.53], ["O", "2a", 0.3361, 0.7737, 0.8271], ["O", "2a", 0.3414, 0.2322, 0.8214]], "relaxed_in": "r²SCAN+U (U = 1 eV on Cr)", "starting_structure": "a guess, made by putting other elements into another crystal's structure, and relaxing or resizing it with learned potentials"}, "values": {"electron_mass_mₑ": 18, "electron_masses_by_direction_mₑ": {"normal to the bc plane": 12, "along b": 16, "along c": "over 50"}, "electron_density_of_states_mass_mₑ": 13, "effective_density_of_conduction_states_at_300_K_per_cm3": 1.1e+21, "conduction_bottom_at": "near k = (0.5, 0.28, 0.02)", "distance_to_the_next_conduction_band_of_its_spin_eV": 0.0, "distance_to_the_conduction_bottom_of_the_other_spin_eV": 0.82, "hole_mass_mₑ": 20, "hole_masses_by_direction_mₑ": {"at 10° from the normal to the bc plane": 13, "at 10° from c": 24, "along b": 36}, "hole_density_of_states_mass_mₑ": 10, "effective_density_of_valence_states_at_300_K_per_cm3": 8.3e+20, "valence_top_at": "zone-boundary point k = (0, 0, 0.5)", "distance_to_the_next_valence_band_of_its_spin_eV": 0.0, "distance_to_the_valence_top_of_the_other_spin_eV": 2.36}, "ground_state": {"method": "r²SCAN+U", "program": "dft", "energy_above_hull_meV_per_atom": 0, "magnetic_order": "ferromagnetic", "kind_of_order_is_decided_in_this_method": false}, "notes_on_the_results": {"notes": ["Electrons, whose edge lies at a point near k = (0.5, 0.28, 0.02): 11.6 mₑ normal to the bc plane, 15.9 along b and 65 along c, with a harmonic mean of 18.2. Their density-of-states mass, that of one band with both spins which would hold as many carriers as all their valleys do, is 12.8 mₑ. At the edge's own wavevector, the next band of its spin lies 0.07 eV higher. Among the states within 0.1 eV of the edge, that vertical distance falls to zero. The other spin's edge lies about 0.82 eV higher.", "The gap of these bands, 0.67 eV, is well under HSE06's, 2.46, but HSE06 can overstate the gaps of such compounds, so either may be the nearer.", "The remaining notes are on the crystal's structure and ground state.", "The crystal's relaxation began in space group P2_1/m with 16 atoms in the primitive cell, and didn't keep that symmetry.", "The magnetic order is undecided, since the lowest states are too close to rank with confidence.", "In our tests on oxides of tetravalent or pentavalent Cr, so narrow a gap in r²SCAN with a U was typically a quarter of HSE06's. So it may be several times too narrow, though the only one that we could set against measurement was too wide."], "on_the_method": {"known_error": "We have no test on magnets or on bands as narrow as its electrons' and holes', whose masses depend strongly on the functional and the U, and whose real carriers often hop as small polarons."}}, "run_times": {"this_property": ["r²SCAN+U single point with band energies, 5 runs (16 atoms, 160 k-points, spin-polarised): from 24 s (bands at 63 k-points) to 70 s (bands at 320 k-points) on 16 vCPUs, summing to 3.8 min.", "BoltzTraP2, band interpolation and Boltzmann transport (16 atoms, 4 bands, 243 irreducible k-points): 3 s on 4 vCPUs (Intel Xeon).", "Together these used 60 vCPU-minutes."]}}